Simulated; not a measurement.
{"material": "amorphous SiO₂/largely crystalline HfO₂ with an oxide layer of 75% Rb and 25% Ge", "family": "dipole layers between amorphous silica and largely crystalline hafnia", "design": {"dopant": "Rb", "codopant": "Ge", "share": 25}, "added_cations_1e14_per_cm2": {"Ge": 1.81, "Rb": 5.44}, "method": "Learned potentials made this structure. NEP89 quenched the two films, and PET-MAD relaxed them, and then, with every mass set to 25 u, melted the middle of the stack at 5000 K, held it at 3200 K for 4.5 ps, cooled it to 1400 K in 9 ps and then to 100 K, and relaxed it. r²SCAN at 500 eV (PAW, Γ point, dipole correction) then relaxed it for up to 12 steps, towards 0.12 eV/Å. Atoms tagged 0 stayed where the potentials put them, and those tagged 2 moved as one body. The undoped stacks' and crystalline oxides' values were calculated beforehand in the DFT code, with the same PAW files. A threshold shift is the vacuum step of a blank, which is the same stack with a layer of HfO₂, less this stack's.", "check_against_measurements": "This method missed its check: for six elements, differences between mean shifts were 0.32 V off, where 0.25 was allowed and predicting no change gives 0.44. That supports a large change's direction, and not its size. The other quantities are unchecked. No measured shift was compared for Ge. No measured shift was compared for Rb.", "limits": "There is no silicon channel, gate metal or fixed charge, and the layer was put at the interface by hand. The potentials have no explicit long-range electrostatics. PET-MAD's energies favour large dipoles more than r²SCAN's do, so it probably exaggerates differences between layers. The slab's free faces can set its gap. The melt's height is fixed by an assumed volume for each oxide, which the added thickness mostly repeats.", "note": "This is one small glass. Its step scatters from glass to glass by 0.6 to 1.2 V, depending on the layer, so only the mean of many is a prediction. A state's shares are as the DFT code divides it among the atoms, and another division would give other shares.", "zero_of_the_shifts": "The blank only adds HfO₂ to HfO₂, which should shift nothing, yet its vacuum step lies 0.26 ± 0.05 V from that of the stack with no layer, for an unknown cause. So the zero of these shifts is unsure by about that much, and those from the blank were mostly more negative than the measured ones.", "threshold_shift_of_all_cells_V": {"mean": -1.638, "standard_error": 0.102, "cells": 123, "mean_from_the_stack_with_no_layer": -1.373}, "r2SCAN": {"vacuum_step_hafnia_less_silica_eV": -0.718, "slab_gap_eV": 3.944, "highest_filled_state_shares": {"O": 0.95, "Si": 0.01, "Hf": 0.02, "Rb": 0.01, "Ge": 0.01}, "lowest_empty_state_shares": {"O": 0.4, "Si": 0.0, "Hf": 0.6, "Rb": 0.0, "Ge": 0.0}, "threshold_shift_V": -0.908, "largest_force_left_eV_per_angstrom": 0.086, "dopants": {"Ge": {"effective_coordination_number": 4.42, "oxygen_bond_angstrom": 1.807, "share_of_its_oxygens_on_Si": 0.33, "share_of_its_oxygens_on_Hf": 0.67}, "Rb": {"effective_coordination_number": 5.6, "oxygen_bond_angstrom": 2.914, "share_of_its_oxygens_on_Si": 0.62, "share_of_its_oxygens_on_Hf": 0.38}}, "Si_O_Si_bridges": 46, "oxygens_on_one_Si": 5, "O_O_bonds": 0}, "structure_from_the_learned_potentials": {"cell_angstrom": [10.5, 10.5, 30.0], "elements": "O Si O O O O O O O O O O O Si Si Si O O Si Si O O O O Si Si O Si Si O Si O Si O O O O Si O Si Si O O O Si O O O O O Si O O O O O O O Si O Si O Si O O Si Si Si Si O O O O Hf O O O Hf O O O Hf O O Hf O O Hf Hf O O Hf O O O O Hf O O O O Hf Hf O Hf O Hf Hf O Hf O O O Hf O O Hf O O Hf O O O Hf Hf O Hf O O O O Hf Hf O O Hf O O O O O Hf O O O Rb Rb Ge O O Rb O O Ge Rb Rb O Rb O", "tags": "100110001110111100110010000011100110110001111101011010011110000111001100121121222111221122211111122121222221211212221121221121112212211221112221111111111111111", "positions_angstrom": [[8.661, 0.325, 11.242], [8.002, 7.991, 6.371], [7.133, 3.147, 7.742], [7.908, 6.553, 9.802], [1.196, 5.2, 10.8], [8.863, 3.274, 5.834], [6.727, 7.056, 5.984], [1.797, 2.548, 8.821], [1.739, 5.952, 13.309], [4.522, 5.945, 13.389], [1.784, 7.842, 10.454], [3.029, 1.208, 6.907], [0.52, 9.781, 12.089], [7.13, 10.33, 11.711], [10.011, 2.608, 12.394], [3.034, 6.585, 14.137], [7.755, 9.486, 5.709], [6.931, 1.698, 5.485], [4.679, 5.034, 12.025], [3.055, 8.022, 11.52], [6.109, 5.636, 8.117], [7.339, 0.576, 7.845], [0.077, 2.463, 10.874], [2.779, 5.827, 8.723], [5.842, 5.8, 6.53], [6.678, 1.872, 8.612], [9.803, 2.257, 8.29], [6.895, 0.259, 6.287], [5.058, 9.226, 9.758], [3.223, 4.133, 12.026], [1.682, 4.711, 12.304], [10.271, 7.116, 8.502], [10.006, 3.238, 6.971], [2.437, 0.818, 13.292], [5.762, 3.701, 12.363], [5.298, 10.439, 6.289], [5.681, 5.436, 10.75], [6.924, 2.7, 11.767], [10.113, 4.796, 7.417], [2.876, 5.554, 7.123], [8.895, 7.682, 9.161], [6.926, 2.439, 10.136], [8.434, 3.082, 12.346], [6.252, 10.203, 10.25], [10.01, 9.996, 10.851], [10.28, 1.356, 13.417], [8.03, 8.326, 7.956], [3.528, 6.456, 11.093], [1.516, 6.285, 6.538], [6.962, 9.151, 12.693], [1.021, 0.151, 13.398], [4.183, 9.732, 8.455], [6.514, 1.243, 12.374], [0.881, 2.665, 6.322], [4.234, 6.1, 6.399], [9.412, 8.613, 10.325], [3.058, 8.041, 13.085], [3.991, 9.219, 10.988], [2.172, 6.283, 10.118], [3.01, 3.944, 6.929], [10.464, 6.344, 7.078], [6.355, 4.455, 5.715], [4.367, 0.51, 7.492], [0.523, 3.77, 12.941], [0.352, 0.269, 9.651], [6.31, 6.322, 9.57], [2.219, 2.569, 7.241], [7.271, 3.165, 6.129], [0.387, 1.874, 9.42], [5.554, 7.746, 9.46], [9.401, 7.14, 6.072], [5.075, 1.674, 8.395], [3.822, 10.002, 20.205], [9.171, 10.149, 24.087], [0.356, 10.179, 20.292], [8.853, 10.103, 18.638], [5.671, 8.686, 22.694], [9.202, 6.292, 20.384], [2.171, 0.909, 22.507], [2.172, 3.434, 22.695], [7.422, 0.943, 24.463], [7.38, 8.772, 19.225], [3.027, 6.32, 18.186], [7.401, 10.089, 20.715], [7.42, 7.567, 22.983], [3.92, 6.193, 24.454], [7.402, 7.433, 20.873], [3.925, 3.122, 19.148], [2.172, 10.151, 24.088], [3.922, 9.001, 24.515], [9.169, 0.903, 22.504], [5.642, 0.656, 20.334], [7.404, 2.089, 20.808], [7.712, 5.0, 20.074], [3.34, 9.379, 17.011], [5.802, 7.339, 18.767], [7.269, 3.358, 18.949], [3.922, 0.943, 24.458], [2.172, 8.684, 22.696], [3.948, 1.961, 20.895], [5.672, 6.16, 22.502], [2.079, 6.361, 20.164], [3.921, 2.318, 22.988], [9.171, 3.429, 22.699], [5.671, 4.902, 24.084], [7.418, 3.753, 24.513], [3.92, 7.57, 22.985], [0.687, 3.342, 19.117], [7.42, 9.001, 24.51], [3.995, 8.55, 18.657], [2.192, 1.871, 18.876], [0.423, 3.75, 24.513], [2.475, 4.325, 19.928], [5.672, 10.152, 24.087], [9.173, 8.68, 22.695], [0.419, 6.191, 24.463], [9.126, 0.885, 20.32], [3.958, 7.054, 20.749], [9.175, 6.153, 22.502], [2.127, 0.598, 20.449], [2.166, 6.158, 22.504], [3.922, 3.752, 24.513], [7.576, 3.8, 17.163], [0.178, 8.886, 18.575], [0.421, 7.564, 22.989], [3.104, 5.25, 15.286], [5.807, 6.131, 20.357], [1.187, 4.168, 17.279], [0.422, 9.0, 24.515], [7.421, 6.194, 24.455], [5.383, 4.413, 19.569], [2.171, 4.902, 24.086], [7.42, 2.316, 22.989], [0.397, 7.349, 20.919], [0.16, 5.191, 19.635], [0.422, 2.315, 22.987], [5.671, 3.435, 22.693], [0.591, 7.745, 16.921], [9.011, 7.515, 18.784], [0.467, 2.155, 20.878], [5.674, 0.909, 22.506], [9.171, 4.901, 24.087], [0.419, 0.941, 24.459], [9.289, 2.452, 18.935], [2.767, 7.626, 15.371], [9.032, 0.903, 16.104], [9.562, 5.648, 16.161], [2.723, 5.064, 16.975], [0.884, 9.756, 14.762], [5.757, 9.825, 18.688], [4.863, 9.7, 14.326], [2.042, 8.304, 19.3], [0.886, 10.207, 17.313], [1.73, 8.896, 16.16], [5.712, 4.007, 15.23], [3.671, 1.584, 11.093], [5.664, 1.979, 18.808], [2.324, 1.771, 15.932], [3.834, 3.7, 17.256]]}, "structure_after_r2SCAN": {"cell_angstrom": [10.5, 10.5, 30.0], "elements": "O Si O O O O O O O O O O O Si Si Si O O Si Si O O O O Si Si O Si Si O Si O Si O O O O Si O Si Si O O O Si O O O O O Si O O O O O O O Si O Si O Si O O Si Si Si Si O O O O Hf O O O Hf O O O Hf O O Hf O O Hf Hf O O Hf O O O O Hf O O O O Hf Hf O Hf O Hf Hf O Hf O O O Hf O O Hf O O Hf O O O Hf Hf O Hf O O O O Hf Hf O O Hf O O O O O Hf O O O Rb Rb Ge O O Rb O O Ge Rb Rb O Rb O", "tags": "100110001110111100110010000011100110110001111101011010011110000111001100121121222111221122211111122121222221211212221121221121112212211221112221111111111111111", "positions_angstrom": [[8.67, 0.344, 11.208], [8.002, 7.991, 6.371], [7.133, 3.147, 7.742], [7.923, 6.542, 9.798], [1.217, 5.269, 10.821], [8.863, 3.274, 5.834], [6.727, 7.056, 5.984], [1.797, 2.548, 8.821], [1.774, 6.022, 13.337], [4.586, 6.067, 13.322], [1.8, 7.904, 10.397], [3.029, 1.208, 6.907], [0.51, 9.811, 12.107], [7.145, 10.347, 11.654], [10.045, 2.663, 12.376], [3.099, 6.703, 14.106], [7.755, 9.486, 5.709], [6.931, 1.698, 5.485], [4.717, 5.067, 12.032], [3.066, 8.083, 11.467], [6.109, 5.636, 8.117], [7.339, 0.576, 7.845], [0.103, 2.509, 10.86], [2.779, 5.827, 8.723], [5.842, 5.8, 6.53], [6.678, 1.872, 8.612], [9.803, 2.257, 8.29], [6.895, 0.259, 6.287], [5.087, 9.251, 9.745], [3.249, 4.205, 12.049], [1.706, 4.79, 12.325], [10.271, 7.116, 8.502], [10.006, 3.238, 6.971], [2.462, 0.935, 13.165], [5.791, 3.728, 12.372], [5.298, 10.439, 6.289], [5.682, 5.444, 10.731], [6.944, 2.715, 11.765], [10.113, 4.796, 7.417], [2.876, 5.554, 7.123], [8.895, 7.682, 9.161], [6.922, 2.459, 10.13], [8.459, 3.107, 12.313], [6.265, 10.265, 10.196], [10.021, 10.004, 10.853], [10.316, 1.416, 13.389], [8.03, 8.326, 7.956], [3.547, 6.525, 11.049], [1.516, 6.285, 6.538], [6.95, 9.109, 12.553], [1.071, 0.234, 13.363], [4.183, 9.732, 8.455], [6.546, 1.248, 12.36], [0.881, 2.665, 6.322], [4.234, 6.1, 6.399], [9.418, 8.623, 10.317], [3.041, 8.115, 13.028], [4.026, 9.27, 10.971], [2.184, 6.335, 10.105], [3.01, 3.944, 6.929], [10.464, 6.344, 7.078], [6.355, 4.455, 5.715], [4.367, 0.51, 7.492], [0.532, 3.844, 12.931], [0.363, 0.281, 9.658], [6.322, 6.335, 9.563], [2.219, 2.569, 7.241], [7.271, 3.165, 6.129], [0.39, 1.882, 9.42], [5.597, 7.775, 9.45], [9.401, 7.14, 6.072], [5.075, 1.674, 8.395], [4.04, 10.279, 20.135], [9.402, 10.431, 24.03], [0.598, 10.46, 20.239], [9.093, 10.383, 18.592], [5.902, 8.967, 22.636], [9.431, 6.574, 20.328], [2.402, 1.19, 22.45], [2.402, 3.716, 22.638], [7.652, 1.224, 24.406], [7.611, 9.057, 19.167], [3.239, 6.55, 18.129], [7.632, 10.373, 20.658], [7.651, 7.849, 22.926], [4.15, 6.475, 24.398], [7.629, 7.727, 20.817], [4.159, 3.397, 19.097], [2.402, 10.432, 24.031], [4.153, 9.283, 24.458], [9.4, 1.185, 22.447], [5.863, 0.925, 20.279], [7.639, 2.374, 20.756], [7.934, 5.289, 20.038], [3.577, 9.552, 16.93], [6.044, 7.594, 18.697], [7.495, 3.641, 18.929], [4.152, 1.225, 24.401], [2.402, 8.966, 22.639], [4.179, 2.232, 20.838], [5.902, 6.442, 22.445], [2.301, 6.625, 20.114], [4.152, 2.6, 22.931], [9.402, 3.71, 22.642], [5.902, 5.184, 24.027], [7.649, 4.035, 24.456], [4.15, 7.851, 22.928], [0.918, 3.616, 19.084], [7.651, 9.283, 24.453], [4.231, 8.792, 18.612], [2.421, 2.15, 18.819], [0.653, 4.032, 24.456], [2.709, 4.592, 19.879], [5.903, 10.434, 24.03], [9.403, 8.962, 22.638], [0.649, 6.473, 24.406], [9.364, 1.159, 20.272], [4.194, 7.333, 20.677], [9.405, 6.434, 22.445], [2.362, 0.886, 20.396], [2.396, 6.439, 22.448], [4.152, 4.034, 24.456], [7.834, 4.06, 17.136], [0.402, 9.141, 18.548], [0.651, 7.845, 22.932], [3.235, 5.399, 15.238], [6.045, 6.408, 20.299], [1.379, 4.398, 17.236], [0.652, 9.282, 24.458], [7.651, 6.476, 24.398], [5.612, 4.696, 19.503], [2.401, 5.183, 24.029], [7.651, 2.598, 22.932], [0.617, 7.646, 20.851], [0.395, 5.456, 19.622], [0.652, 2.597, 22.93], [5.902, 3.717, 22.636], [0.783, 7.957, 16.916], [9.23, 7.786, 18.734], [0.703, 2.429, 20.831], [5.904, 1.191, 22.449], [9.402, 5.182, 24.03], [0.65, 1.222, 24.402], [9.524, 2.723, 18.904], [2.917, 7.777, 15.328], [9.332, 1.365, 16.212], [9.813, 5.921, 15.959], [2.911, 5.282, 16.939], [1.033, 9.876, 14.743], [5.979, 10.092, 18.636], [4.888, 9.795, 14.205], [2.281, 8.553, 19.236], [1.146, 10.433, 17.278], [1.929, 9.076, 16.14], [5.98, 4.519, 15.271], [3.721, 1.682, 11.031], [5.903, 2.25, 18.763], [2.62, 1.942, 15.862], [4.062, 3.945, 17.2]]}, "run_times": ["melt and quench of 2 cells with the learned potential PET-MAD, 64 runs (159 atoms): 2,054 to 6,371 s each on 4 vCPUs (AMD EPYC, Intel Xeon).", "r²SCAN relaxation, 125 runs (159 atoms): 105 to 773 s each on 16 vCPUs (AMD EPYC, Intel Xeon).", "HSE06 single point, 4 runs (159 atoms): 440 to 1,208 s each on 16 vCPUs (AMD EPYC, Intel Xeon)."]}